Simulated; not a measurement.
{"film": "amorphous In–Ga–Zn oxide (In:Ga:Zn = 1:3:2)", "defect": "an added water molecule", "series": "Water molecules in amorphous In–Ga–Zn oxide (In:Ga:Zn = 1:3:2), from site to site", "method": "Plane-wave PAW DFT in our DFT code, at the one k-point (¼, ¼, ¼) and at the film's own fixed lattice. r²SCAN found the structures, with the middle of a smooth cutoff at 330 eV in the searches and then at 540 eV. HSE06, DD-PBE0 and HISS are single points at those structures, at 510 eV. DD-PBE0 has 1/ε∞ = 0.294 of exact exchange, by the film's calculated ε∞, and HISS is a double range-separated hybrid. An even number of electrons was relaxed without spin, and then tested for a lower magnetic state in r²SCAN, but not in the hybrids. \"HSE06, relaxed\" is no single point, but has each structure converged again in HSE06. At each charge DFT relaxed starting structures about the site. Where a first round of those gave a form of the wanted sort, with an even number of electrons, a learned potential proposed more. The lowest form of that sort was taken, which needn't be the lowest in the cell. Where hops were searched, it then settled, step by step, into any lower minimum that it reaches with its charge kept, either over less than 0.2 eV or, if that minimum is no hop away, by a way no higher than its lowest hop. The film wasn't annealed about it. Only the neutral molecule was searched, whole or split into two hydroxyls. For those, each H in turn was also tried on every O within 6 Å of the chosen one, so they needn't be neighbours. The first starts lay within about 3.5 Å of the chosen O, and were followed wherever they relaxed to. No dispersion correction was added, which would lower a molecule's energy in the film. Its turning and rattling are treated as harmonic vibrations, which is crude in a wide void. A formation energy counts from the free molecule at rest. The edges are from a 2×2×2 mesh through Γ. Electrons that spread over more than a quarter of the atoms are the band's, and give no value. Atoms' charges and spins, lengths and harmonic wavenumbers are r²SCAN's, the last with all but the defect's own atoms held. A free energy adds the ideal gases, those atoms' modes and an O₂'s spin states, less the chosen O's three modes for each O of the film that those atoms include or replace, and no other change in the film's vibrations or edges. To see whether the glass itself had relaxed, each of r²SCAN's forms was undone and relaxed, which can miss a gain. A form one hop away wasn't, and may include one. It's the end of a hop that was recorded, and others may end lower. In, Ga and Zn count as bonded to O, F or N within 2.65, 2.35 and 2.5 Å, and to Cl within 0.35 more. Two anions are bonded within 2.1 Å, or 2.3 with Cl. A metal's count of O leaves out an added O₂. Its bond to O is broken or made if it passes that length by 0.15 Å on both sides. Coordinates are in Å from the middle of the defect's anions, or from the O that has most of a lone hole, as are a form's distances to the chosen site and to other forms. The film's change leaves out any atom that is added or taken out, with its bonds.", "film's_making": "The film is modelled by 8 cubic, periodic and stoichiometric cells of 168 atoms, with no surface and no hydrogen of their own. A learned potential cooled each from a melt, at 10 K/ps from 1,900 to 700 K, at no pressure. r²SCAN relaxed the cells to zero pressure, though a cube keeps a shear stress of about 1 GPa, and aged them: it put a vacancy (neutral, and +2) or a proton at each O, or a hydride beside each metal atom, relaxed, undid that and relaxed again, and kept any form that was over 0.04 eV lower with no O–O or metal–metal bond. A wider search can still find lower ones. A sputtered or ALD film isn't made so, and its structure may differ.", "known_errors": "At 30 sites of ten such defects in three compositions, r²SCAN's search was repeated with up to twice the starts and other random shakes. Of their 55 forms, 51 kept their energy within 0.05 eV. The other four differed by 0.3 to 0.5 eV (20 to 35% of r²SCAN's mean gap), two each way, so a search can miss a lower form. In cells four times as large, relaxed again in r²SCAN at the lower cutoff and with no new search, 55 formation energies moved by 0.13 eV, and 39 levels by 0.12 (root mean squares; both about 9% of that gap). Those of charged added O, of two holes and of two trapped electrons moved by up to 0.5. At the same structures, 16 r²SCAN levels differed in VASP by 0.04 eV, and 47 formation energies by 0.08 (root mean squares; 3 and 6% of that gap).", "lab_check": "No energy or level of this defect in an amorphous film was compared with a measurement, so those and their trends with composition are unchecked. In crystals, the enthalpies of making Zn(OH)₂, GaOOH and In(OH)₃ from their metals' oxides and water vapour were compared with measured ones, at 298 K and with r²SCAN's harmonic modes. HSE06's were 20% off (0.14 eV for each H₂O; a root mean square), within our bar of 0.2 eV, DD-PBE0's 19%, HISS's 18% and r²SCAN's 6%. HSE06's changes between metals were off by 97% of the measured changes (0.2 eV), which misses our bar of 50%, mostly as it binds GaOOH's water too weakly. The other hybrids' were about as far off, and r²SCAN's by 25%.", "cell": {"atoms": "In12 Ga36 Zn24 O96", "side_Å": 12.77, "film's_density_g/cm³": 5.48}, "site": "cell 6, site 90, an O that was chosen beside its cell's widest void", "cell's_gap_eV": {"r²SCAN": 1.71, "HSE06": 2.84, "DD-PBE0": 3.98, "HISS": 3.83, "HSE06, relaxed": 2.96}, "charges": [{"charge": "0", "starting_structures": "181", "it_is": "two hydroxyls", "its_anions": [{"atom": "O", "its_metals_(and_how_many_O_each_has)": "Ga at 1.81 Å (4 O), Zn at 1.97 Å (4 O)", "Bader_charge_e": -1.33}, {"atom": "O", "its_metals_(and_how_many_O_each_has)": "Ga at 1.91 Å (4 O), Ga at 2.05 Å (5 O), Zn at 2.24 Å (5 O)", "Bader_charge_e": -1.32}], "hydrogen": [{"nearest_O_Å": 0.999, "next_O_Å": 1.61, "between_those_O_Å": 2.59, "nearest_O's_metals": "Ga at 1.91 Å (4 O), Ga at 2.05 Å (5 O), Zn at 2.24 Å (5 O)", "other_H_Å": 4.72, "Bader_charge_e": 0.63}, {"nearest_O_Å": 1.026, "next_O_Å": 1.45, "between_those_O_Å": 2.47, "nearest_O's_metals": "Ga at 1.81 Å (4 O), Zn at 1.97 Å (4 O)", "other_H_Å": 4.72, "Bader_charge_e": 0.64}], "from_the_chosen_site_Å": 1.82, "film's_change": {"furthest_move": "Ga by 1.18 Å", "move_over_0.5_Å": "1 Ga, 1 Zn and 1 In", "bonds_broken": "1 In–O, 2 Ga–O and 1 Zn–O", "bonds_made": "2 Zn–O"}, "atoms_within_3.5_Å_xyz": "Ga 0.40 0.12 -1.00; O 1.03 1.56 -0.13; O 0.18 -1.10 1.53; O -0.92 -1.08 -1.36; O -1.76 1.21 0.86; O 1.76 -1.21 -0.86; H -1.94 1.30 -0.14; Zn -0.08 2.15 1.30; Zn -1.59 -2.03 0.15; H 1.26 -2.07 -0.95; Zn 2.06 -1.66 1.31; O 0.32 0.76 -2.84; O -2.14 1.62 -1.54; Ga 0.51 -0.13 3.10", "its_own_atoms'_wavenumbers_cm⁻¹": [3025, 2506, 1303, 1231, 1059, 1011, 652, 542, 424, 404, 282, 181], "formation_energy_eV": {"r²SCAN": -0.89, "HSE06": -0.59, "DD-PBE0": -0.64, "HISS": -0.71, "HSE06, relaxed": -0.58}, "to_add_for_a_free_energy_eV": {"against": "0.01 bar of H₂O", "100 °C": 0.86}, "lowest_form_of_the_other_sort": {"it_is": "a whole molecule", "its_anions": [{"atom": "O", "its_metals_(and_how_many_O_each_has)": "Zn at 2.17 Å (5 O), Ga at 2.22 Å (5 O)", "Bader_charge_e": -1.29}], "hydrogen": [{"nearest_O_Å": 1.002, "next_O_Å": 1.66, "between_those_O_Å": 2.59, "nearest_O's_metals": "Zn at 2.17 Å (5 O), Ga at 2.22 Å (5 O)", "other_H_Å": 1.561, "Bader_charge_e": 0.64}, {"nearest_O_Å": 1.006, "next_O_Å": 1.66, "between_those_O_Å": 2.63, "nearest_O's_metals": "Zn at 2.17 Å (5 O), Ga at 2.22 Å (5 O)", "other_H_Å": 1.561, "Bader_charge_e": 0.63}], "from_the_chosen_site_Å": 2.57, "film's_change": {"furthest_move": "Zn by 1.08 Å", "move_over_0.5_Å": "1 Zn", "bonds_broken": "1 In–O and 1 Zn–O", "bonds_made": "1 Zn–O"}, "atoms_within_3.5_Å_xyz": "O 0.00 0.00 0.00; H -0.91 -0.34 -0.24; H -0.17 0.98 0.15; Zn 0.30 -0.80 2.00; Ga 2.08 -0.44 -0.62; O 2.14 -0.55 1.22; O -2.53 -0.14 -0.56; O -0.94 2.42 0.43; O 1.90 1.29 -1.33; O -1.04 -2.64 -0.12; O -1.59 -0.35 2.33; O 1.70 -2.00 -1.48; Ga -2.57 1.62 -0.06; O -1.54 1.75 -2.33; Zn 2.30 2.43 0.15; Ga 0.41 -3.21 -1.09; O -0.07 -0.32 -3.41; In -2.08 -0.32 -2.72", "its_own_atoms'_wavenumbers_cm⁻¹": [3038, 2922, 1674, 1011, 925, 757, 413, 293, 237], "formation_energy_eV": {"r²SCAN": -0.64, "HSE06": -0.34, "DD-PBE0": -0.4, "HISS": -0.48, "HSE06, relaxed": -0.33}, "to_add_for_a_free_energy_eV": {"against": "0.01 bar of H₂O", "100 °C": 0.86}}}], "two_hydroxyls_over_the_whole_molecule_eV": {"r²SCAN": -0.25, "HSE06": -0.25, "DD-PBE0": -0.24, "HISS": -0.22, "HSE06, relaxed": -0.25}, "note_on_the_runs": "A run of rough relaxations has up to four, with the time of all and the steps of the longest.", "run_times": ["rough r²SCAN relaxations of a search, in our DFT code, 48 runs (168 to 171 atoms): 103 to 2,180 s each on 4 vCPUs (AMD EPYC, Intel Xeon).", "relaxations with a learned potential, and not DFT (171 atoms): 4 s on one shared H100.", "r²SCAN relaxation and single point, in our DFT code, 3 runs (168 to 171 atoms): 173 to 365 s each on 8 vCPUs (AMD EPYC, Intel Xeon).", "single points in HSE06, DD-PBE0, HISS, with the search for lower states, in our DFT code, 2 runs (171 atoms): 40 s each on one H100.", "HSE06 relaxation and single point, in our DFT code, 2 runs (171 atoms): 32 to 33 s each on one H100.", "r²SCAN force constants by finite differences, in our DFT code, 3 runs (168 to 171 atoms): 285 to 1,414 s each on 8 vCPUs (Intel Xeon).", "the molecule H₂O in each method, with its modes, in our DFT code (3 atoms): 141 s on 8 vCPUs (AMD EPYC).", "rough r²SCAN relaxations of a search, in our DFT code (168 atoms): 54 s on 8 vCPUs (AMD EPYC).", "single points in HSE06, DD-PBE0, HISS, with the search for lower states, in our DFT code (168 atoms): 40 s on one H200.", "HSE06 relaxation and single point, in our DFT code (168 atoms): 32 s on one H200.", "single points in r²SCAN, HSE06, DD-PBE0, HISS, with the search for lower states, in our DFT code (168 atoms): 119 s on one H200.", "single points in HSE06, with the search for lower states, in our DFT code (168 atoms): 43 s on one H200."]}